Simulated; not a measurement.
{"formula": "BaGa4Te7", "space_group": "Pmn2_1", "property": "electric field gradients and quadrupole couplings", "method": {"name": "r²SCAN+rVV10", "program": "dft", "known_error": "In our tests on 74 crystals, 83 quadrupole couplings of various elements lay typically 10% from the measured ones, and within 25% four times in five, though small ones can be far off."}, "notes": ["The gradients are for atoms at rest. Vzz is the tensor's principal value of largest size. A coupling is the size of eQVzz/h, for the isotope's tabulated quadrupole moment Q (Stone, IAEA, INDC(NDS)-0833, 2021). A site's number counts its element's sites in the structure's order.", "Spin–orbit coupling is left out, which can move the gradients at and beside Te. In our tests it moved some heavy elements' by next to nothing, and Bi's in Bi₂Se₃ by over half.", "The remaining notes are on the crystal's structure and ground state.", "The gap in r²SCAN+rVV10 is typically 20 to 30% too narrow, by our tests.", "With spin–orbit coupling a gap in r²SCAN+rVV10 is usually too narrow, so it needn't be nearer the real one than the gap without."], "caution": "The crystal's structure or ground state is in some doubt; see the notes after the results.", "structure": {"cell": {"a": 16.608, "b": 7.029, "c": 6.74}, "sites": [["Ba", "2a", 0, 0.1447, 0], ["Ga", "4b", 0.1215, 0.6659, 0.334], ["Ga", "4b", 0.2489, 0.179, 0.3481], ["Te", "2a", 0, 0.8646, 0.4677], ["Te", "4b", 0.1111, 0.3154, 0.4547], ["Te", "4b", 0.1111, 0.6908, 0.9491], ["Te", "4b", 0.2394, 0.1839, 0.9528]], "relaxed_in": "r²SCAN+rVV10", "starting_structure": "a calculated one from the Alexandria database"}, "values": {"sites": {"Ba": {"Vzz_1e21_V_per_m2": -2.54, "asymmetry": 0.48, "isotope": "137Ba", "quadrupole_coupling_size_MHz": 14.5, "highest_NQR_line_MHz": 7.53}, "Ga1": {"Vzz_1e21_V_per_m2": 3.24, "asymmetry": 0.41, "Vzz_axis": "towards a neighbouring Te", "isotope": "69Ga", "quadrupole_coupling_size_MHz": 13.4, "highest_NQR_line_MHz": 6.88}, "Ga2": {"Vzz_1e21_V_per_m2": -4.28, "asymmetry": 0.46, "Vzz_axis": "along a", "isotope": "69Ga", "quadrupole_coupling_size_MHz": 17.7, "highest_NQR_line_MHz": 9.14}, "Te1": {"Vzz_1e21_V_per_m2": -40.3, "asymmetry": 0.57}, "Te2": {"Vzz_1e21_V_per_m2": -40.0, "asymmetry": 0.48}, "Te3": {"Vzz_1e21_V_per_m2": -38.7, "asymmetry": 0.53}, "Te4": {"Vzz_1e21_V_per_m2": -21.7, "asymmetry": 0.09}}}, "ground_state": {"method": "r²SCAN+rVV10", "program": "dft", "energy_above_hull_meV_per_atom": 24, "magnetic_order": "none"}, "notes_on_the_results": {"notes": ["By Löwdin's projections, Ga1's p orbital along the axis of Vzz holds 0.62 electrons, and the two across it 0.66 each on average; Ga2's p orbital along the axis of Vzz holds 0.68 electrons, and the two across it 0.62 each on average. These counts move charge from anions to cations, so they compare only between sites with like neighbours, and to about 0.03 electron. In our tests an imbalance of under 0.2 electron followed the gradient poorly.", "The remaining notes are on the crystal's structure and ground state.", "The ground state's band edges weren't searched for again with spin–orbit coupling, so its gap with that may be too wide."]}, "run_times": {"this_property": ["r²SCAN+rVV10 single point with electric field gradients (24 atoms, 60 k-points): 41 s on 16 vCPUs (AMD EPYC).", "r²SCAN+rVV10 single point (24 atoms, 60 k-points): 56 s on 16 vCPUs (AMD EPYC).", "Together these used 26 vCPU-minutes."]}}